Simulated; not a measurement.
{"formula": "Nb3Br8", "space_group": "R-3m", "property": "relaxed structure and ground state", "method": {"name": "PBE0", "program": "dft", "in_general": "The crystal is relaxed with density functional theory in a plane-wave PAW code, using PBE0, a hybrid functional with a quarter of exact exchange, with spin. DFT starts from a learned potential's guess (PET-MAD or PET-OMat) where that lies near the starting structure, and from the starting structure too where the guess goes far. A few collinear magnetic orders are tried wherever a moment survives, and the relaxation keeps the starting symmetry unless such an order lowers it. All this is at 0 K, for perfectly ordered crystals, without zero-point energy, spin–orbit coupling, a Hubbard U or long-range dispersion forces. Here r²SCAN relaxes each crystal first and searches its magnetic orders. PBE0 then relaxes it again on a coarser k-mesh, and its energy is corrected to the usual mesh by the change that r²SCAN shows between the two. In HSE06, where we tested it, that leaves an error of about 2 meV per atom in an insulator, and up to 20 in a metal. Where both functionals give a crystal no moments and a gap of over 0.15 eV, and r²SCAN shows that the coarser mesh displaces its structure, that is corrected in the same way."}, "values": {"volume_Å3_per_atom": 29.0, "density_g_per_cm3": 4.78, "formation_energy_eV_per_atom": -1.124, "band_gap_eV": 1.91, "least_direct_gap_eV": 2.0, "magnetic_order": "antiferromagnetic", "net_spin_moment_μB_per_formula_unit": 0.0, "largest_atomic_spin_moment_μB": 0.19}, "structure": {"cell": {"a": 7.1, "c": 43.844}, "sites": [["Nb", "18h", 0.1334, 0.8666, 0.4143], ["Br", "6c", 0, 0, 0.2207], ["Br", "6c", 0, 0, 0.3693], ["Br", "18h", 0.1647, 0.8353, 0.9515], ["Br", "18h", 0.1644, 0.8356, 0.5457]], "relaxed_in": "PBE0", "starting_structure": "a measured one from the Crystallography Open Database", "before_relaxation": {"space_group": "R-3m", "cell": {"a": 7.08, "c": 38.975}, "sites": [["Nb", "18h", 0.1357, 0.8643, 0.4159], ["Br", "6c", 0, 0, 0.2152], ["Br", "6c", 0, 0, 0.3648], ["Br", "18h", 0.163, 0.837, 0.9545], ["Br", "18h", 0.1663, 0.8337, 0.5398]]}}, "measured": ["Measured at an unlisted temperature: a = 7.080 Å and c = 38.975 Å (Journal of the Less-Common Metals 11, 31, 1966; COD 1539108). The relaxed volume is 13.1% larger. In the measured cell, the relaxed fractional coordinates put every atom within 0.24 Å of its measured place."], "notes_on_the_results": {"notes": ["Relaxed Nb₃Br₈: space group R-3m, 22 atoms in the primitive cell, 29.00 Å³ per atom, 4.78 g/cm³", "Neighbours: Nb has 6 Br (3 at 2.56, 2 at 2.70 and 1 at 2.82 Å) and 2 Nb at 2.84 Å [NbBr₆ octahedron, uneven bonds, angles 79 to 112°]. Br1 has 3 Nb at 2.82 Å. Br2 has 3 Nb at 2.56 Å. Br3 has 2 Nb at 2.70 Å (104° apart). Br4 has 2 Nb at 2.56 Å (67° apart).", "The strongest bonds, judged by their lengths, form layers, and the shortest contact between those is Br–Br at 4.25 Å.", "Formation energy: −1.124 eV per atom, from bcc Nb (space group Im-3m) and solid Br₂ (space group Cmce).", "Magnetism: antiferromagnetic, with no net moment. Spins are parallel out to 7.10 Å, and opposed in all of the Nb–Nb pairs at 7.15 Å and in all at 7.69 Å. The spins form alternating (001) layers, 7.1 to 7.5 Å apart. The moments within atomic spheres, whose radii are about 0.4 of each atom's shortest bond and so grow with it, are Nb ±0.19 μB. r²SCAN searched the magnetic orders from 17 collinear starts, and its best with opposed spins was then relaxed in PBE0, as were parallel spins. In PBE0 it lies 1.3 meV per Nb below them. In r²SCAN itself, the best order with opposed spins lies 7.3 meV per Nb below parallel spins.", "r²SCAN had relaxed the crystal to 27.15 Å³ per atom.", "Band gap (PBE0): 1.91 eV, indirect, from the zone-boundary point k = (0, 0, 1.5) to the zone-boundary point k = (0.5, 0, 0.5). The least direct gap is 2.00 eV, at a point near k = (0.31, 0.34, 1). On this structure r²SCAN's gap is 0.61 eV, from the zone-boundary point k = (0, 0, 1.5) to the zone-boundary point k = (0, 0.5, 1), and its least direct gap is 0.69 eV. Here k is in the reciprocal axes of the conventional cell."]}, "run_times": {"this_calculation": ["r²SCAN single point, 8 runs (22 atoms): from 7 s (25 k-points, light settings) to 15 s (25 k-points, spin-polarised, light settings) on 4 vCPUs (AMD EPYC), summing to 96 s.", "r²SCAN single point, 17 runs (spin-polarised): from 8 s (22 atoms, 25 k-points, light settings) to 30 s (44 atoms, 18 k-points, light settings) on 16 vCPUs, summing to 4.2 min.", "r²SCAN relaxation, 3 runs (22 atoms, spin-polarised): from 18 s (81 k-points, 2 steps) to 25 s (81 k-points, 5 steps) on 16 vCPUs (AMD EPYC), summing to 66 s.", "PBE0 single point, 3 runs (22 atoms, 16 k-points, spin-polarised): 50 s to 2.3 min each on 16 vCPUs (AMD EPYC), summing to 4.4 min.", "PBEsol+U single point, 2 runs (22 atoms, 4 k-points, spin-polarised): 7 s each on 4 vCPUs (AMD EPYC).", "PBE0 single point, 2 runs (22 atoms, 16 k-points, spin-polarised): 5.1 to 6.5 min each on 16 vCPUs (Intel Xeon).", "PBE0 relaxation, 4 runs (22 atoms, 16 k-points, spin-polarised): from 83 s (2 steps) to 4.1 min (8 steps) on 16 vCPUs (AMD EPYC), summing to 11 min.", "r²SCAN single point with band energies, 2 runs (22 atoms, 81 k-points, spin-polarised): 29 s (bands at 48 k-points) and 73 s (bands at 39 k-points) on 16 vCPUs.", "PBE0 single point with band energies (22 atoms, 16 k-points, bands at 3 k-points, spin-polarised): 2.0 min on 16 vCPUs (AMD EPYC).", "Together these used 9.7 vCPU-hours."]}}